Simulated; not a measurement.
{"formula": "Sc4HfN5", "space_group": "Immm", "property": "vacancy", "of": {"defect": "Sc vacancy", "site": ["Sc", "4i", 0, 0, 0.3979], "charge": 0}, "method": {"name": "r²SCAN supercell, relaxed in a fixed cell", "program": "dft", "known_error": "In 25 pure metals the vacancy's energy was 0.3 eV from the measured one on average and up to 1.1 eV off; no alloy or metallic compound was checked, and of magnetic compounds only two oxides, whose O vacancies were 0.3 and 0.9 eV too high."}, "notes": ["It is in a supercell of 60 atoms that repeats every 9.5 Å.", "In the compound the chemical potential of Sc is at most its element's, and wherever it is lower, the vacancy costs less by as much.", "An element's sites are numbered in the order in which the structure lists them.", "The values leave out spin–orbit coupling."], "structure": {"cell": {"a": 3.184, "b": 4.491, "c": 15.931}, "sites": [["Sc", "4i", 0, 0, 0.2014], ["Sc", "4i", 0, 0, 0.3979], ["Hf", "2a", 0, 0, 0], ["N", "2d", 0.5, 0, 0.5], ["N", "4j", 0.5, 0, 0.0974], ["N", "4j", 0.5, 0, 0.2998]], "relaxed_in": "r²SCAN", "starting_structure": "a calculated one from the Alexandria database"}, "values": {"formation_energy_with_its_atom_put_in_its_element_eV": 4.94, "the_same_with_no_atom_moved_eV": 6.56, "element_as": "hcp Sc (space group P6_3/mmc, ferromagnetic in r²SCAN, unlike the real metal; the moments lower that metal by about 40 meV per Sc atom)", "change_of_net_moment_muB": 0.0}, "ground_state": {"method": "r²SCAN", "program": "dft", "energy_above_hull_meV_per_atom": 6, "magnetic_order": "none"}, "notes_on_the_results": {"notes": ["Of the sites that DFT relaxed, the cheapest is Sc2. The energy with no atom moved is rough, since it adds the gain by relaxing as found on the relaxation's coarser k-points.", "Relaxing moves the nearest atoms: 6 N by 0.13 Å outwards on average.", "The final run's finer k-points raised the vacancy's energy by 0.24 eV, which is included. A learned potential (PET-OMat) gave DFT its first guesses, and found no other low minimum by pushing the atoms around this vacancy. Also relaxed: Sc1, 0.20 eV higher (its largest move is N's 0.15 Å). That comparison is only on the relaxation's coarser k-points."]}, "run_times": {"this_property": ["The learned potential PET-OMat, relaxations of a supercell with a vacancy (59 atoms, 2 defect positions): 36 s on 16 vCPUs (AMD EPYC).", "r²SCAN relaxation in a fixed cell, 3 runs (3×3×3 k-mesh, 4 steps): from 46 s (59 atoms) to 51 s (60 atoms) on 16 vCPUs (AMD EPYC), summing to 2.4 min.", "r²SCAN single point, 8 runs: from 24 s (10 atoms, 1,296 k-points) to 6.6 min (59 atoms, 216 k-points) on 16 vCPUs, summing to 13 min.", "r²SCAN single point (10 atoms, 162 k-points): 12 s on 4 vCPUs (AMD EPYC).", "Together these used 4.2 vCPU-hours.", "Its runs, timed or not, include those on the perfect crystal, but not any shared ones behind its element's energy."]}}